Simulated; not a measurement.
{"material": "amorphous Al₀.₅B₀.₅O₁.₀₉N₀.₂₇ on GaN", "family": "amorphous insulators on GaN and silicon carbide", "design": {"channel": "GaN", "host": "B", "guest": "Al", "share": 0.5, "nitrogen": 0.2}, "what": "one periodic stack of amorphous Al₀.₅B₀.₅O₁.₀₉N₀.₂₇ and GaN(0001), with two interfaces", "formula": "Al30Ga120B30H18N138O72", "method": "Quenched from the melt with the learned potential PET-MAD, and partly relaxed in r²SCAN with the channel's inner planes held. The barriers use this stack's line-up, HSE06 edges for the channel, and dielectric-dependent PBE0 edges for the vibrating glass. The channel is two mirrored halves, whose backs are capped with hydrogen and face each other across a gap.", "check_against_measurements": {"summary": "Barriers for holes were compared with 18 photoemission values from three groups, mostly of simple oxides on GaN. A change of insulator within one group's values was 0.63 eV off, against 1.03 eV for predicting no change, but among the metal oxides alone it was hardly better than predicting no change. Barriers for electrons failed the same check (1.6 eV off, no better than no change), and oxynitrides, the interface's own dipole and the other properties are unchecked.", "properties": {"barrier for holes": {"bar": "missed, with an error in a change of 0.63 eV, where 0.5 was allowed and predicting no change gives 1.03", "least_change_taken_as_resolved": "0.65 eV"}}, "failed": {"barrier for electrons": "an error in a change of 1.63 eV, against a bar of 0.50 and 1.60 for predicting no change"}}, "known_limit": "Against 12 measured cases on GaN and SiC, ten of this method's conduction edges were within about 0.8 eV, as often high as low. MgO's was about 3 eV too low, and that of an oxide of Al and Ti 1.5 eV too high. So a change in the barrier for electrons between insulators was no better than predicting none.", "caveats": ["By our own rule, a cell is partly crystallised if its cations' strongest Bragg peak is over half a perfect crystal's. Glassy ones have 0.15 to 0.4 of it, and some lie between.", "The hybrid's gaps of these glasses can miss those of real films by about 2 eV either way. Silica's is 9.9 eV against a measured 8.9 (Afanas'ev and Stesmans, 2000), and MgO's barriers on GaN are 2.3 eV for holes and 0.1 for electrons, against a measured 1.2 and 2.8 (Supardan and colleagues, 2019)."], "against_photoemission": "This very pair wasn't compared. In the check's Al₂O₃ on GaN, the insulator's conduction edge over the channel's valence edge is 0.13 eV above the median of 3 series of measurements (whose values span 0.8 eV), and the barrier for holes is within 0.1 eV of the median of 2 series of measurements (whose values span 0.8 eV). In the check's Al₀.₆₄Ti₀.₃₆O₁.₆₈ on GaN, the insulator's conduction edge over the channel's valence edge is 1.55 eV above one group's measured value, and the barrier for holes is 0.66 eV above one group's measured value. Nitrogen moves the valence edge, and this design may miss by another amount.", "quench_ps": 13.8, "partly_crystallised": false, "strongest_bragg_peak_of_the_cations": 0.133, "barriers_ev": {"electrons": 2.738, "holes": 1.066}, "r2scan_gap_at_one_k_point_ev": 1.304, "largest_force_left_ev_angstrom": 0.113, "structure_from_learned_potential": {"lattice_angstrom": [[9.567, 5.524, 0.0], [-9.567, 5.524, 0.0], [0.0, 0.0, 47.874]], "sites_fractional": [["Ga", 0.0043, 0.501, 0.5844], ["Ga", 0.1689, 0.838, 0.5837], ["Ga", 0.004, 0.0033, 0.5834], ["Ga", 0.1691, 0.3361, 0.5844], ["Ga", 0.3393, 0.6773, 0.5874], ["Ga", 0.3384, 0.1708, 0.5836], ["Ga", 0.5037, 0.5028, 0.5858], ["Ga", 0.6733, 0.8337, 0.5851], ["Ga", 0.5092, 0.0106, 0.589], ["Ga", 0.6711, 0.3365, 0.5838], ["Ga", 0.8332, 0.6648, 0.5839], ["Ga", 0.8367, 0.1696, 0.5871], ["N", 0.1717, 0.6705, 0.5722], ["N", 0.3393, 0.0029, 0.5728], ["N", 0.1714, 0.171, 0.5714], ["N", 0.3353, 0.5069, 0.5739], ["N", 0.5067, 0.8405, 0.5742], ["N", 0.5044, 0.3371, 0.5716], ["N", 0.669, 0.6663, 0.5713], ["N", 0.8377, 0.0054, 0.5728], ["N", 0.6731, 0.1703, 0.5724], ["N", 0.8377, 0.5012, 0.5713], ["N", 0.9996, 0.8342, 0.5714], ["N", 0.0014, 0.3326, 0.572], ["Ga", 0.1677, 0.6668, 0.5316], ["Ga", 0.335, 0.0003, 0.5318], ["Ga", 0.1674, 0.1674, 0.531], ["Ga", 0.3338, 0.5016, 0.5322], ["Ga", 0.5006, 0.8345, 0.5326], ["Ga", 0.5008, 0.3344, 0.5312], ["Ga", 0.6668, 0.6664, 0.5312], ["Ga", 0.8336, 0.0012, 0.5317], ["Ga", 0.6674, 0.1664, 0.5319], ["Ga", 0.8339, 0.5, 0.531], ["Ga", 0.9996, 0.833, 0.5309], ["Ga", 0.9993, 0.3324, 0.5315], ["N", 0.0, 0.5, 0.5185], ["N", 0.1667, 0.8333, 0.5185], ["N", 0.0, 0.0, 0.5185], ["N", 0.1667, 0.3333, 0.5185], ["N", 0.3333, 0.6667, 0.5185], ["N", 0.3333, 0.1667, 0.5185], ["N", 0.5, 0.5, 0.5185], ["N", 0.6667, 0.8333, 0.5185], ["N", 0.5, 0.0, 0.5185], ["N", 0.6667, 0.3333, 0.5185], ["N", 0.8333, 0.6667, 0.5185], ["N", 0.8333, 0.1667, 0.5185], ["Ga", 0.0, 0.5, 0.4776], ["Ga", 0.1667, 0.8333, 0.4776], ["Ga", 0.0, 0.0, 0.4776], ["Ga", 0.1667, 0.3333, 0.4776], ["Ga", 0.3333, 0.6667, 0.4776], ["Ga", 0.3333, 0.1667, 0.4776], ["Ga", 0.5, 0.5, 0.4776], ["Ga", 0.6667, 0.8333, 0.4776], ["Ga", 0.5, 0.0, 0.4776], ["Ga", 0.6667, 0.3333, 0.4776], ["Ga", 0.8333, 0.6667, 0.4776], ["Ga", 0.8333, 0.1667, 0.4776], ["N", 0.1667, 0.6667, 0.4642], ["N", 0.3333, 1.0, 0.4642], ["N", 0.1667, 0.1667, 0.4642], ["N", 0.3333, 0.5, 0.4642], ["N", 0.5, 0.8333, 0.4642], ["N", 0.5, 0.3333, 0.4642], ["N", 0.6667, 0.6667, 0.4642], ["N", 0.8333, 1.0, 0.4642], ["N", 0.6667, 0.1667, 0.4642], ["N", 0.8333, 0.5, 0.4642], ["N", 0.0, 0.8333, 0.4642], ["N", 1.0, 0.3333, 0.4642], ["Ga", 0.1667, 0.6667, 0.4233], ["Ga", 0.3333, 1.0, 0.4233], ["Ga", 0.1667, 0.1667, 0.4233], ["Ga", 0.3333, 0.5, 0.4233], ["Ga", 0.5, 0.8333, 0.4233], ["Ga", 0.5, 0.3333, 0.4233], ["Ga", 0.6667, 0.6667, 0.4233], ["Ga", 0.8333, 1.0, 0.4233], ["Ga", 0.6667, 0.1667, 0.4233], ["Ga", 0.8333, 0.5, 0.4233], ["Ga", 0.0, 0.8333, 0.4233], ["Ga", 1.0, 0.3333, 0.4233], ["N", 0.0, 0.5, 0.41], ["N", 0.1667, 0.8333, 0.41], ["N", 0.0, 0.0, 0.41], ["N", 0.1667, 0.3333, 0.41], ["N", 0.3333, 0.6667, 0.41], ["N", 0.3333, 0.1667, 0.41], ["N", 0.5, 0.5, 0.41], ["N", 0.6667, 0.8333, 0.41], ["N", 0.5, 0.0, 0.41], ["N", 0.6667, 0.3333, 0.41], ["N", 0.8333, 0.6667, 0.41], ["N", 0.8333, 0.1667, 0.41], ["Ga", 0.0, 0.5, 0.3691], ["Ga", 0.1667, 0.8333, 0.3691], ["Ga", 0.0, 0.0, 0.3691], ["Ga", 0.1667, 0.3333, 0.3691], ["Ga", 0.3333, 0.6667, 0.3691], ["Ga", 0.3333, 0.1667, 0.3691], ["Ga", 0.5, 0.5, 0.3691], ["Ga", 0.6667, 0.8333, 0.3691], ["Ga", 0.5, 0.0, 0.3691], ["Ga", 0.6667, 0.3333, 0.3691], ["Ga", 0.8333, 0.6667, 0.3691], ["Ga", 0.8333, 0.1667, 0.3691], ["N", 0.1667, 0.6667, 0.3557], ["N", 0.3333, 1.0, 0.3557], ["N", 0.1667, 0.1667, 0.3557], ["N", 0.3333, 0.5, 0.3557], ["N", 0.5, 0.8333, 0.3557], ["N", 0.5, 0.3333, 0.3557], ["N", 0.6667, 0.6667, 0.3557], ["N", 0.8333, 1.0, 0.3557], ["N", 0.6667, 0.1667, 0.3557], ["N", 0.8333, 0.5, 0.3557], ["N", 0.0, 0.8333, 0.3557], ["N", 1.0, 0.3333, 0.3557], ["H", 0.3333, 1.0, 0.3344], ["H", 0.1667, 0.1667, 0.3344], ["H", 0.3333, 0.5, 0.3344], ["H", 0.5, 0.8333, 0.3344], ["H", 0.6667, 0.6667, 0.3344], ["H", 0.6667, 0.1667, 0.3344], ["H", 0.8333, 0.5, 0.3344], ["H", 0.0, 0.8333, 0.3344], ["H", 1.0, 0.3333, 0.3344], ["Ga", 0.9967, 0.5003, 0.0018], ["Ga", 0.1663, 0.8269, 0.0002], ["Ga", 0.01, 0.9929, 0.9967], ["Ga", 0.1607, 0.3303, 0.9997], ["Ga", 0.331, 0.6612, 0.0031], ["Ga", 0.3116, 0.1487, 0.9997], ["Ga", 0.4962, 0.4872, 0.9997], ["Ga", 0.6697, 0.8247, 0.0003], ["Ga", 0.5059, 0.0025, 0.9989], ["Ga", 0.6572, 0.334, 0.9992], ["Ga", 0.8401, 0.6806, 0.995], ["Ga", 0.8332, 0.1677, 0.001], ["N", 0.1649, 0.6618, 0.0146], ["N", 0.3349, 0.9945, 0.012], ["N", 0.1603, 0.1677, 0.014], ["N", 0.3312, 0.4941, 0.0127], ["N", 0.5028, 0.8318, 0.0131], ["N", 0.4861, 0.3175, 0.0144], ["N", 0.6653, 0.6572, 0.0128], ["N", 0.8382, 0.9988, 0.0101], ["N", 0.6683, 0.1693, 0.0134], ["N", 0.8304, 0.5048, 0.0108], ["N", 0.0044, 0.8311, 0.0144], ["N", 0.9968, 0.3341, 0.0147], ["Ga", 0.1661, 0.6665, 0.0551], ["Ga", 0.3338, 0.9997, 0.0537], ["Ga", 0.1661, 0.1668, 0.0542], ["Ga", 0.3333, 0.4982, 0.0541], ["Ga", 0.5011, 0.834, 0.0541], ["Ga", 0.498, 0.3309, 0.0543], ["Ga", 0.6672, 0.6647, 0.0536], ["Ga", 0.8352, 0.9999, 0.0532], ["Ga", 0.6668, 0.1675, 0.0541], ["Ga", 0.8324, 0.5018, 0.053], ["Ga", 0.9998, 0.8327, 0.0541], ["Ga", 0.0, 0.3336, 0.0549], ["N", 0.0, 0.5, 0.0676], ["N", 0.1667, 0.8333, 0.0676], ["N", 0.0, 0.0, 0.0676], ["N", 0.1667, 0.3333, 0.0676], ["N", 0.3333, 0.6667, 0.0676], ["N", 0.3333, 0.1667, 0.0676], ["N", 0.5, 0.5, 0.0676], ["N", 0.6667, 0.8333, 0.0676], ["N", 0.5, 0.0, 0.0676], ["N", 0.6667, 0.3333, 0.0676], ["N", 0.8333, 0.6667, 0.0676], ["N", 0.8333, 0.1667, 0.0676], ["Ga", 0.0, 0.5, 0.1085], ["Ga", 0.1667, 0.8333, 0.1085], ["Ga", 0.0, 0.0, 0.1085], ["Ga", 0.1667, 0.3333, 0.1085], ["Ga", 0.3333, 0.6667, 0.1085], ["Ga", 0.3333, 0.1667, 0.1085], ["Ga", 0.5, 0.5, 0.1085], ["Ga", 0.6667, 0.8333, 0.1085], ["Ga", 0.5, 0.0, 0.1085], ["Ga", 0.6667, 0.3333, 0.1085], ["Ga", 0.8333, 0.6667, 0.1085], ["Ga", 0.8333, 0.1667, 0.1085], ["N", 0.1667, 0.6667, 0.1219], ["N", 0.3333, 1.0, 0.1219], ["N", 0.1667, 0.1667, 0.1219], ["N", 0.3333, 0.5, 0.1219], ["N", 0.5, 0.8333, 0.1219], ["N", 0.5, 0.3333, 0.1219], ["N", 0.6667, 0.6667, 0.1219], ["N", 0.8333, 1.0, 0.1219], ["N", 0.6667, 0.1667, 0.1219], ["N", 0.8333, 0.5, 0.1219], ["N", 0.0, 0.8333, 0.1219], ["N", 1.0, 0.3333, 0.1219], ["Ga", 0.1667, 0.6667, 0.1627], ["Ga", 0.3333, 1.0, 0.1627], ["Ga", 0.1667, 0.1667, 0.1627], ["Ga", 0.3333, 0.5, 0.1627], ["Ga", 0.5, 0.8333, 0.1627], ["Ga", 0.5, 0.3333, 0.1627], ["Ga", 0.6667, 0.6667, 0.1627], ["Ga", 0.8333, 1.0, 0.1627], ["Ga", 0.6667, 0.1667, 0.1627], ["Ga", 0.8333, 0.5, 0.1627], ["Ga", 0.0, 0.8333, 0.1627], ["Ga", 1.0, 0.3333, 0.1627], ["N", 0.0, 0.5, 0.1761], ["N", 0.1667, 0.8333, 0.1761], ["N", 0.0, 0.0, 0.1761], ["N", 0.1667, 0.3333, 0.1761], ["N", 0.3333, 0.6667, 0.1761], ["N", 0.3333, 0.1667, 0.1761], ["N", 0.5, 0.5, 0.1761], ["N", 0.6667, 0.8333, 0.1761], ["N", 0.5, 0.0, 0.1761], ["N", 0.6667, 0.3333, 0.1761], ["N", 0.8333, 0.6667, 0.1761], ["N", 0.8333, 0.1667, 0.1761], ["Ga", 0.0, 0.5, 0.217], ["Ga", 0.1667, 0.8333, 0.217], ["Ga", 0.0, 0.0, 0.217], ["Ga", 0.1667, 0.3333, 0.217], ["Ga", 0.3333, 0.6667, 0.217], ["Ga", 0.3333, 0.1667, 0.217], ["Ga", 0.5, 0.5, 0.217], ["Ga", 0.6667, 0.8333, 0.217], ["Ga", 0.5, 0.0, 0.217], ["Ga", 0.6667, 0.3333, 0.217], ["Ga", 0.8333, 0.6667, 0.217], ["Ga", 0.8333, 0.1667, 0.217], ["N", 0.1667, 0.6667, 0.2304], ["N", 0.3333, 1.0, 0.2304], ["N", 0.1667, 0.1667, 0.2304], ["N", 0.3333, 0.5, 0.2304], ["N", 0.5, 0.8333, 0.2304], ["N", 0.5, 0.3333, 0.2304], ["N", 0.6667, 0.6667, 0.2304], ["N", 0.8333, 1.0, 0.2304], ["N", 0.6667, 0.1667, 0.2304], ["N", 0.8333, 0.5, 0.2304], ["N", 0.0, 0.8333, 0.2304], ["N", 1.0, 0.3333, 0.2304], ["H", 0.3333, 1.0, 0.2517], ["H", 0.1667, 0.1667, 0.2517], ["H", 0.3333, 0.5, 0.2517], ["H", 0.5, 0.8333, 0.2517], ["H", 0.6667, 0.6667, 0.2517], ["H", 0.6667, 0.1667, 0.2517], ["H", 0.8333, 0.5, 0.2517], ["H", 0.0, 0.8333, 0.2517], ["H", 1.0, 0.3333, 0.2517], ["B", 0.8938, 0.9886, 0.7168], ["Al", 0.2961, 0.9806, 0.8644], ["Al", 0.5097, 0.2131, 0.6401], ["O", 0.4881, 0.8569, 0.9198], ["Al", 0.143, 0.7171, 0.7782], ["N", 0.8802, 0.7797, 0.96], ["O", 0.8502, 0.1856, 0.6281], ["O", 0.8519, 0.2436, 0.9614], ["B", 0.5478, 0.2501, 0.8372], ["O", 0.0443, 0.9998, 0.6215], ["B", 0.4988, 0.6122, 0.8712], ["O", 0.4723, 0.4271, 0.9634], ["B", 0.4349, 0.8744, 0.7769], ["O", 0.089, 0.752, 0.8126], ["O", 0.642, 0.724, 0.7665], ["O", 0.9589, 0.8501, 0.7902], ["B", 0.2186, 0.4102, 0.7443], ["B", 0.5461, 0.9967, 0.9297], ["O", 0.5447, 0.7996, 0.7297], ["B", 0.9969, 0.3443, 0.9598], ["O", 0.6199, 0.6543, 0.8569], ["O", 0.8186, 0.6199, 0.7551], ["N", 0.5841, 0.4215, 0.7901], ["O", 0.3665, 0.9068, 0.6757], ["O", 0.659, 0.3574, 0.7244], ["B", 0.0343, 0.8001, 0.8887], ["N", 0.5314, 0.0495, 0.6279], ["O", 0.9095, 0.4265, 0.7189], ["B", 0.3555, 0.0151, 0.6856], ["Al", 0.5986, 0.0785, 0.8776], ["O", 0.4007, 0.9624, 0.7888], ["B", 0.5894, 0.8017, 0.7578], ["O", 0.1837, 0.1885, 0.6717], ["Al", 0.6965, 0.0858, 0.6502], ["Al", 0.4478, 0.8763, 0.6479], ["O", 0.3296, 0.6786, 0.9641], ["O", 0.5929, 0.2155, 0.8598], ["O", 0.418, 0.9301, 0.8742], ["O", 0.9216, 0.094, 0.6988], ["O", 0.525, 0.3965, 0.6616], ["B", 0.0693, 0.4274, 0.7756], ["B", 0.4756, 0.3853, 0.8111], ["O", 0.0976, 0.8798, 0.9117], ["Al", 0.1406, 0.8113, 0.717], ["O", 0.8626, 0.0662, 0.8247], ["O", 0.6892, 0.1886, 0.6766], ["O", 0.3195, 0.7594, 0.7635], ["B", 0.5313, 0.3611, 0.9495], ["O", 0.793, 0.8455, 0.7043], ["N", 0.6116, 0.6642, 0.6629], ["O", 0.135, 0.2952, 0.6232], ["B", 0.8954, 0.8121, 0.6932], ["N", 0.2073, 0.4454, 0.7739], ["O", 0.3344, 0.4268, 0.6868], ["B", 0.5399, 0.3672, 0.7267], ["O", 0.6269, 0.776, 0.9622], ["Al", 0.1758, 0.6498, 0.9454], ["O", 0.7624, 0.3598, 0.7774], ["O", 0.5615, 0.8842, 0.7755], ["B", 0.6501, 0.7893, 0.6464], ["Al", 0.9929, 0.2221, 0.8139], ["Al", 0.6019, 0.7752, 0.6927], ["O", 0.9617, 0.7709, 0.7117], ["B", 0.5223, 0.4838, 0.9082], ["N", 0.6147, 0.1195, 0.9143], ["O", 0.3998, 0.6709, 0.6917], ["Al", 0.7376, 0.7544, 0.9367], ["N", 0.0167, 0.5232, 0.7734], ["Al", 0.3649, 0.7644, 0.8916], ["B", 0.3511, 0.5357, 0.7004], ["O", 0.4119, 0.2519, 0.7168], ["O", 0.1434, 0.7759, 0.9618], ["B", 0.3106, 0.1115, 0.7292], ["Al", 0.8391, 0.4925, 0.637], ["Al", 0.6427, 0.5679, 0.7647], ["O", 0.4839, 0.332, 0.8362], ["B", 0.2402, 0.3567, 0.7918], ["O", 0.0312, 0.486, 0.9602], ["O", 0.3083, 0.5304, 0.7287], ["O", 0.676, 0.3498, 0.623], ["Al", 0.0303, 0.5297, 0.6913], ["Al", 0.1503, 0.6737, 0.6367], ["B", 0.7682, 0.9371, 0.8871], ["Al", 0.9433, 0.8137, 0.7543], ["N", 0.7235, 0.0177, 0.8702], ["O", 0.6282, 0.5981, 0.9197], ["Al", 0.9911, 0.8265, 0.6353], ["B", 0.964, 0.7746, 0.811], ["O", 0.2135, 0.6694, 0.9108], ["B", 0.0948, 0.7183, 0.843], ["Al", 0.1757, 0.1637, 0.6355], ["B", 0.633, 0.3246, 0.7917], ["Al", 0.8533, 0.4815, 0.7487], ["O", 0.1032, 0.8052, 0.7534], ["O", 0.8929, 0.715, 0.8874], ["O", 0.4457, 0.4869, 0.8863], ["N", 0.5641, 0.2005, 0.8085], ["O", 0.0529, 0.3761, 0.676], ["Al", 0.0124, 0.3401, 0.6393], ["B", 0.4114, 0.2289, 0.9024], ["Al", 0.0864, 0.2473, 0.6952], ["O", 0.3274, 0.7251, 0.6265], ["B", 0.0161, 0.4613, 0.8356], ["O", 0.7145, 0.8235, 0.6212], ["B", 0.4376, 0.0666, 0.8091], ["O", 0.3423, 0.1903, 0.6223], ["B", 0.809, 0.007, 0.8493], ["N", 0.0076, 0.4947, 0.624], ["O", 0.5022, 0.5156, 0.6228], ["Al", 0.3704, 0.2874, 0.6817], ["N", 0.5557, 0.0028, 0.9606], ["N", 0.4868, 0.3412, 0.9187], ["N", 0.1455, 0.2811, 0.7319], ["O", 0.0983, 0.6774, 0.6697], ["O", 0.0879, 0.5922, 0.847], ["N", 0.623, 0.3175, 0.9605], ["O", 0.8606, 0.655, 0.6226], ["O", 0.1536, 0.0261, 0.9691], ["N", 0.9534, 0.9797, 0.742], ["B", 0.8926, 0.4023, 0.7931], ["Al", 0.7552, 0.3357, 0.6967], ["B", 0.549, 0.5282, 0.6496], ["O", 0.4289, 0.6825, 0.8708], ["O", 0.0937, 0.3061, 0.9627], ["O", 0.9492, 0.3024, 0.7851], ["O", 0.345, 0.0368, 0.8298], ["O", 0.2556, 0.1161, 0.7535], ["N", 0.6185, 0.8924, 0.6608], ["Al", 0.6796, 0.2011, 0.9477], ["O", 0.7631, 0.8883, 0.9122], ["O", 0.8475, 0.915, 0.8635], ["Al", 0.3445, 0.7095, 0.7273], ["O", 0.8469, 0.4712, 0.6726], ["O", 0.1389, 0.817, 0.6222], ["Al", 0.797, 0.7284, 0.8602], ["O", 0.8674, 0.7029, 0.8299], ["O", 0.9348, 0.8431, 0.667], ["Al", 0.0639, 0.8704, 0.9474], ["O", 0.4049, 0.1402, 0.6709], ["O", 0.5393, 0.4809, 0.7351], ["O", 0.1299, 0.2144, 0.7931], ["O", 0.3649, 0.4061, 0.8038], ["Al", 0.496, 0.8115, 0.9548], ["O", 0.334, 0.128, 0.8867], ["N", 0.2807, 0.9959, 0.7114], ["O", 0.0654, 0.3708, 0.8351], ["N", 0.1223, 0.8213, 0.8635], ["O", 0.172, 0.6668, 0.717], ["Al", 0.1058, 0.1337, 0.7563], ["O", 0.8924, 0.4263, 0.821]]}, "structure_after_r2scan": {"lattice_angstrom": [[9.567, 5.524, 0.0], [-9.567, 5.524, 0.0], [0.0, 0.0, 47.874]], "sites_fractional": [["Ga", 0.0011, 0.4997, 0.5846], ["Ga", 0.1664, 0.8381, 0.5841], ["Ga", 0.0018, 0.003, 0.5839], ["Ga", 0.1665, 0.3351, 0.585], ["Ga", 0.337, 0.6771, 0.5878], ["Ga", 0.3363, 0.1713, 0.5855], ["Ga", 0.5015, 0.5025, 0.587], ["Ga", 0.6702, 0.8328, 0.5856], ["Ga", 0.5053, 0.0095, 0.5894], ["Ga", 0.6671, 0.3356, 0.5846], ["Ga", 0.8311, 0.6646, 0.5841], ["Ga", 0.8337, 0.1687, 0.5874], ["N", 0.1692, 0.6703, 0.5725], ["N", 0.3365, 0.0034, 0.5732], ["N", 0.1693, 0.1706, 0.5718], ["N", 0.3331, 0.5062, 0.5744], ["N", 0.5041, 0.8398, 0.5744], ["N", 0.5015, 0.3369, 0.5722], ["N", 0.6665, 0.6656, 0.5717], ["N", 0.835, 0.0045, 0.5731], ["N", 0.6704, 0.17, 0.5729], ["N", 0.8346, 0.5003, 0.5716], ["N", 0.9975, 0.8342, 0.5715], ["N", 0.999, 0.3316, 0.5722], ["Ga", 0.1675, 0.667, 0.5318], ["Ga", 0.3348, 0.0009, 0.5322], ["Ga", 0.1675, 0.1674, 0.5313], ["Ga", 0.3337, 0.5015, 0.5326], ["Ga", 0.5003, 0.8346, 0.5328], ["Ga", 0.5002, 0.3341, 0.5317], ["Ga", 0.6663, 0.6661, 0.5315], ["Ga", 0.8333, 0.0011, 0.532], ["Ga", 0.6671, 0.1665, 0.5322], ["Ga", 0.8333, 0.4998, 0.5312], ["Ga", 0.9994, 0.8331, 0.5311], ["Ga", 0.9992, 0.3323, 0.5316], ["N", 0.0, 0.5, 0.5185], ["N", 0.1667, 0.8333, 0.5185], ["N", 0.0, 0.0, 0.5185], ["N", 0.1667, 0.3333, 0.5185], ["N", 0.3333, 0.6667, 0.5185], ["N", 0.3333, 0.1667, 0.5185], ["N", 0.5, 0.5, 0.5185], ["N", 0.6667, 0.8333, 0.5185], ["N", 0.5, 0.0, 0.5185], ["N", 0.6667, 0.3333, 0.5185], ["N", 0.8333, 0.6667, 0.5185], ["N", 0.8333, 0.1667, 0.5185], ["Ga", 0.0, 0.5, 0.4776], ["Ga", 0.1667, 0.8333, 0.4776], ["Ga", 0.0, 0.0, 0.4776], ["Ga", 0.1667, 0.3333, 0.4776], ["Ga", 0.3333, 0.6667, 0.4776], ["Ga", 0.3333, 0.1667, 0.4776], ["Ga", 0.5, 0.5, 0.4776], ["Ga", 0.6667, 0.8333, 0.4776], ["Ga", 0.5, 0.0, 0.4776], ["Ga", 0.6667, 0.3333, 0.4776], ["Ga", 0.8333, 0.6667, 0.4776], ["Ga", 0.8333, 0.1667, 0.4776], ["N", 0.1667, 0.6667, 0.4642], ["N", 0.3333, 1.0, 0.4642], ["N", 0.1667, 0.1667, 0.4642], ["N", 0.3333, 0.5, 0.4642], ["N", 0.5, 0.8333, 0.4642], ["N", 0.5, 0.3333, 0.4642], ["N", 0.6667, 0.6667, 0.4642], ["N", 0.8333, 1.0, 0.4642], ["N", 0.6667, 0.1667, 0.4642], ["N", 0.8333, 0.5, 0.4642], ["N", 0.0, 0.8333, 0.4642], ["N", 1.0, 0.3333, 0.4642], ["Ga", 0.1667, 0.6667, 0.4233], ["Ga", 0.3333, 1.0, 0.4233], ["Ga", 0.1667, 0.1667, 0.4233], ["Ga", 0.3333, 0.5, 0.4233], ["Ga", 0.5, 0.8333, 0.4233], ["Ga", 0.5, 0.3333, 0.4233], ["Ga", 0.6667, 0.6667, 0.4233], ["Ga", 0.8333, 1.0, 0.4233], ["Ga", 0.6667, 0.1667, 0.4233], ["Ga", 0.8333, 0.5, 0.4233], ["Ga", 0.0, 0.8333, 0.4233], ["Ga", 1.0, 0.3333, 0.4233], ["N", 0.0, 0.5, 0.41], ["N", 0.1667, 0.8333, 0.41], ["N", 0.0, 0.0, 0.41], ["N", 0.1667, 0.3333, 0.41], ["N", 0.3333, 0.6667, 0.41], ["N", 0.3333, 0.1667, 0.41], ["N", 0.5, 0.5, 0.41], ["N", 0.6667, 0.8333, 0.41], ["N", 0.5, 0.0, 0.41], ["N", 0.6667, 0.3333, 0.41], ["N", 0.8333, 0.6667, 0.41], ["N", 0.8333, 0.1667, 0.41], ["Ga", 0.0, 0.5, 0.3691], ["Ga", 0.1667, 0.8333, 0.3691], ["Ga", 0.0, 0.0, 0.3691], ["Ga", 0.1667, 0.3333, 0.3691], ["Ga", 0.3333, 0.6667, 0.3691], ["Ga", 0.3333, 0.1667, 0.3691], ["Ga", 0.5, 0.5, 0.3691], ["Ga", 0.6667, 0.8333, 0.3691], ["Ga", 0.5, 0.0, 0.3691], ["Ga", 0.6667, 0.3333, 0.3691], ["Ga", 0.8333, 0.6667, 0.3691], ["Ga", 0.8333, 0.1667, 0.3691], ["N", 0.1667, 0.6667, 0.3557], ["N", 0.3333, 1.0, 0.3557], ["N", 0.1667, 0.1667, 0.3557], ["N", 0.3333, 0.5, 0.3557], ["N", 0.5, 0.8333, 0.3557], ["N", 0.5, 0.3333, 0.3557], ["N", 0.6667, 0.6667, 0.3557], ["N", 0.8333, 1.0, 0.3557], ["N", 0.6667, 0.1667, 0.3557], ["N", 0.8333, 0.5, 0.3557], ["N", 0.0, 0.8333, 0.3557], ["N", 1.0, 0.3333, 0.3557], ["H", 0.3333, 1.0, 0.3344], ["H", 0.1667, 0.1667, 0.3344], ["H", 0.3333, 0.5, 0.3344], ["H", 0.5, 0.8333, 0.3344], ["H", 0.6667, 0.6667, 0.3344], ["H", 0.6667, 0.1667, 0.3344], ["H", 0.8333, 0.5, 0.3344], ["H", 0.0, 0.8333, 0.3344], ["H", 1.0, 0.3333, 0.3344], ["Ga", 0.9971, 0.5006, 0.0019], ["Ga", 0.1672, 0.8269, 0.001], ["Ga", 0.0063, 0.9882, 0.9956], ["Ga", 0.1603, 0.3289, 0.0001], ["Ga", 0.3314, 0.6616, 0.0032], ["Ga", 0.3107, 0.1485, 0.9991], ["Ga", 0.4961, 0.487, 1.0], ["Ga", 0.6681, 0.8255, 0.0007], ["Ga", 0.5058, 0.0032, 0.9992], ["Ga", 0.657, 0.3345, 0.9999], ["Ga", 0.8422, 0.6847, 0.9961], ["Ga", 0.8331, 0.168, 0.0012], ["N", 0.1653, 0.6612, 0.0149], ["N", 0.3354, 0.995, 0.0124], ["N", 0.1578, 0.1655, 0.0139], ["N", 0.3313, 0.4942, 0.0128], ["N", 0.5021, 0.8321, 0.0135], ["N", 0.4853, 0.3175, 0.0146], ["N", 0.6655, 0.6581, 0.0129], ["N", 0.8368, 0.9988, 0.0104], ["N", 0.6685, 0.17, 0.0137], ["N", 0.8316, 0.5064, 0.011], ["N", 0.0066, 0.8324, 0.0151], ["N", 0.9967, 0.3344, 0.0148], ["Ga", 0.1661, 0.6664, 0.0551], ["Ga", 0.334, 0.0001, 0.0537], ["Ga", 0.1656, 0.1663, 0.054], ["Ga", 0.3332, 0.4981, 0.054], ["Ga", 0.501, 0.8341, 0.0542], ["Ga", 0.4975, 0.3306, 0.0543], ["Ga", 0.6671, 0.6647, 0.0536], ["Ga", 0.8355, 0.0001, 0.053], ["Ga", 0.6668, 0.1675, 0.0541], ["Ga", 0.8327, 0.5022, 0.053], ["Ga", 0.0003, 0.8334, 0.0544], ["Ga", 1.0, 0.3336, 0.0549], ["N", 0.0, 0.5, 0.0676], ["N", 0.1667, 0.8333, 0.0676], ["N", 0.0, 0.0, 0.0676], ["N", 0.1667, 0.3333, 0.0676], ["N", 0.3333, 0.6667, 0.0676], ["N", 0.3333, 0.1667, 0.0676], ["N", 0.5, 0.5, 0.0676], ["N", 0.6667, 0.8333, 0.0676], ["N", 0.5, 0.0, 0.0676], ["N", 0.6667, 0.3333, 0.0676], ["N", 0.8333, 0.6667, 0.0676], ["N", 0.8333, 0.1667, 0.0676], ["Ga", 0.0, 0.5, 0.1085], ["Ga", 0.1667, 0.8333, 0.1085], ["Ga", 0.0, 0.0, 0.1085], ["Ga", 0.1667, 0.3333, 0.1085], ["Ga", 0.3333, 0.6667, 0.1085], ["Ga", 0.3333, 0.1667, 0.1085], ["Ga", 0.5, 0.5, 0.1085], ["Ga", 0.6667, 0.8333, 0.1085], ["Ga", 0.5, 0.0, 0.1085], ["Ga", 0.6667, 0.3333, 0.1085], ["Ga", 0.8333, 0.6667, 0.1085], ["Ga", 0.8333, 0.1667, 0.1085], ["N", 0.1667, 0.6667, 0.1219], ["N", 0.3333, 1.0, 0.1219], ["N", 0.1667, 0.1667, 0.1219], ["N", 0.3333, 0.5, 0.1219], ["N", 0.5, 0.8333, 0.1219], ["N", 0.5, 0.3333, 0.1219], ["N", 0.6667, 0.6667, 0.1219], ["N", 0.8333, 1.0, 0.1219], ["N", 0.6667, 0.1667, 0.1219], ["N", 0.8333, 0.5, 0.1219], ["N", 0.0, 0.8333, 0.1219], ["N", 1.0, 0.3333, 0.1219], ["Ga", 0.1667, 0.6667, 0.1627], ["Ga", 0.3333, 1.0, 0.1627], ["Ga", 0.1667, 0.1667, 0.1627], ["Ga", 0.3333, 0.5, 0.1627], ["Ga", 0.5, 0.8333, 0.1627], ["Ga", 0.5, 0.3333, 0.1627], ["Ga", 0.6667, 0.6667, 0.1627], ["Ga", 0.8333, 1.0, 0.1627], ["Ga", 0.6667, 0.1667, 0.1627], ["Ga", 0.8333, 0.5, 0.1627], ["Ga", 0.0, 0.8333, 0.1627], ["Ga", 1.0, 0.3333, 0.1627], ["N", 0.0, 0.5, 0.1761], ["N", 0.1667, 0.8333, 0.1761], ["N", 0.0, 0.0, 0.1761], ["N", 0.1667, 0.3333, 0.1761], ["N", 0.3333, 0.6667, 0.1761], ["N", 0.3333, 0.1667, 0.1761], ["N", 0.5, 0.5, 0.1761], ["N", 0.6667, 0.8333, 0.1761], ["N", 0.5, 0.0, 0.1761], ["N", 0.6667, 0.3333, 0.1761], ["N", 0.8333, 0.6667, 0.1761], ["N", 0.8333, 0.1667, 0.1761], ["Ga", 0.0, 0.5, 0.217], ["Ga", 0.1667, 0.8333, 0.217], ["Ga", 0.0, 0.0, 0.217], ["Ga", 0.1667, 0.3333, 0.217], ["Ga", 0.3333, 0.6667, 0.217], ["Ga", 0.3333, 0.1667, 0.217], ["Ga", 0.5, 0.5, 0.217], ["Ga", 0.6667, 0.8333, 0.217], ["Ga", 0.5, 0.0, 0.217], ["Ga", 0.6667, 0.3333, 0.217], ["Ga", 0.8333, 0.6667, 0.217], ["Ga", 0.8333, 0.1667, 0.217], ["N", 0.1667, 0.6667, 0.2304], ["N", 0.3333, 1.0, 0.2304], ["N", 0.1667, 0.1667, 0.2304], ["N", 0.3333, 0.5, 0.2304], ["N", 0.5, 0.8333, 0.2304], ["N", 0.5, 0.3333, 0.2304], ["N", 0.6667, 0.6667, 0.2304], ["N", 0.8333, 1.0, 0.2304], ["N", 0.6667, 0.1667, 0.2304], ["N", 0.8333, 0.5, 0.2304], ["N", 0.0, 0.8333, 0.2304], ["N", 1.0, 0.3333, 0.2304], ["H", 0.3333, 1.0, 0.2517], ["H", 0.1667, 0.1667, 0.2517], ["H", 0.3333, 0.5, 0.2517], ["H", 0.5, 0.8333, 0.2517], ["H", 0.6667, 0.6667, 0.2517], ["H", 0.6667, 0.1667, 0.2517], ["H", 0.8333, 0.5, 0.2517], ["H", 0.0, 0.8333, 0.2517], ["H", 1.0, 0.3333, 0.2517], ["B", 0.8819, 0.9883, 0.7179], ["Al", 0.2967, 0.9904, 0.8644], ["Al", 0.5236, 0.2111, 0.6443], ["O", 0.4845, 0.8604, 0.9199], ["Al", 0.1391, 0.725, 0.7787], ["N", 0.8911, 0.8053, 0.9626], ["O", 0.8445, 0.1851, 0.6286], ["O", 0.8525, 0.2446, 0.9618], ["B", 0.547, 0.2583, 0.8376], ["O", 0.0367, 0.9988, 0.6222], ["B", 0.5015, 0.6251, 0.8738], ["O", 0.471, 0.4251, 0.964], ["B", 0.4304, 0.8824, 0.7759], ["O", 0.0867, 0.7592, 0.8132], ["O", 0.6322, 0.7245, 0.7665], ["O", 0.942, 0.8457, 0.7918], ["B", 0.2089, 0.413, 0.744], ["B", 0.5429, 0.9999, 0.9299], ["O", 0.5332, 0.7975, 0.7294], ["B", 0.9977, 0.3448, 0.9599], ["O", 0.6248, 0.6652, 0.8607], ["O", 0.809, 0.6212, 0.7552], ["N", 0.5802, 0.4264, 0.7905], ["O", 0.3656, 0.9098, 0.6776], ["O", 0.6357, 0.3496, 0.7233], ["B", 0.0415, 0.8121, 0.8899], ["N", 0.5252, 0.0448, 0.6284], ["O", 0.8936, 0.4281, 0.7189], ["B", 0.3461, 0.0149, 0.6866], ["Al", 0.5973, 0.0863, 0.8781], ["O", 0.3996, 0.9717, 0.7883], ["B", 0.5799, 0.802, 0.7574], ["O", 0.171, 0.1853, 0.6724], ["Al", 0.6893, 0.0857, 0.65], ["Al", 0.4402, 0.8739, 0.6492], ["O", 0.3297, 0.6821, 0.9643], ["O", 0.5921, 0.2235, 0.8603], ["O", 0.4173, 0.9389, 0.8748], ["O", 0.9081, 0.0947, 0.7], ["O", 0.5231, 0.4007, 0.6638], ["B", 0.066, 0.4332, 0.7759], ["B", 0.4713, 0.3894, 0.8112], ["O", 0.1095, 0.8912, 0.9128], ["Al", 0.1288, 0.8139, 0.7186], ["O", 0.8617, 0.0737, 0.8263], ["O", 0.6655, 0.2028, 0.6722], ["O", 0.3131, 0.7677, 0.7627], ["B", 0.5337, 0.3625, 0.95], ["O", 0.7836, 0.8452, 0.7048], ["N", 0.6043, 0.6655, 0.6638], ["O", 0.1289, 0.2951, 0.6237], ["B", 0.8858, 0.8122, 0.6935], ["N", 0.2036, 0.4503, 0.7739], ["O", 0.3221, 0.4273, 0.6858], ["B", 0.5213, 0.3652, 0.7263], ["O", 0.6258, 0.7771, 0.9629], ["Al", 0.1751, 0.6517, 0.9456], ["O", 0.7599, 0.3664, 0.7774], ["O", 0.5553, 0.888, 0.7748], ["B", 0.6433, 0.7903, 0.6472], ["Al", 0.9897, 0.2293, 0.8149], ["Al", 0.593, 0.7749, 0.6932], ["O", 0.9523, 0.7729, 0.7123], ["B", 0.5339, 0.4959, 0.9106], ["N", 0.6098, 0.1235, 0.9149], ["O", 0.3876, 0.6726, 0.6909], ["Al", 0.7461, 0.7676, 0.9377], ["N", 0.0149, 0.5304, 0.7738], ["Al", 0.3614, 0.7717, 0.8914], ["B", 0.3376, 0.5365, 0.6991], ["O", 0.3901, 0.2524, 0.7171], ["O", 0.1393, 0.7738, 0.9628], ["B", 0.294, 0.1118, 0.7293], ["Al", 0.8358, 0.4948, 0.6369], ["Al", 0.6322, 0.5678, 0.7643], ["O", 0.4828, 0.3403, 0.8368], ["B", 0.2351, 0.3601, 0.7916], ["O", 0.0326, 0.4871, 0.9607], ["O", 0.2944, 0.5317, 0.7275], ["O", 0.674, 0.3507, 0.6237], ["Al", 0.0187, 0.5317, 0.6915], ["Al", 0.1452, 0.6726, 0.6365], ["B", 0.7698, 0.9466, 0.8885], ["Al", 0.93, 0.815, 0.7556], ["N", 0.7247, 0.0268, 0.8719], ["O", 0.6447, 0.6037, 0.9228], ["Al", 0.9857, 0.8265, 0.6359], ["B", 0.9578, 0.7759, 0.8124], ["O", 0.2121, 0.6747, 0.9111], ["B", 0.0909, 0.7262, 0.8438], ["Al", 0.1689, 0.1625, 0.6361], ["B", 0.6303, 0.3307, 0.7918], ["Al", 0.8554, 0.4912, 0.7497], ["O", 0.0913, 0.8092, 0.7547], ["O", 0.8992, 0.73, 0.8902], ["O", 0.4504, 0.5081, 0.8914], ["N", 0.5649, 0.2084, 0.8092], ["O", 0.0391, 0.3736, 0.6766], ["Al", 0.007, 0.3398, 0.6397], ["B", 0.4172, 0.2394, 0.9023], ["Al", 0.0745, 0.2459, 0.6958], ["O", 0.3227, 0.7244, 0.627], ["B", 0.0112, 0.4693, 0.8362], ["O", 0.7075, 0.8243, 0.6219], ["B", 0.4379, 0.0743, 0.8091], ["O", 0.3347, 0.1903, 0.6238], ["B", 0.8095, 0.0152, 0.8509], ["N", 0.0024, 0.4938, 0.6243], ["O", 0.4978, 0.5133, 0.624], ["Al", 0.3593, 0.2873, 0.6811], ["N", 0.5567, 0.0042, 0.9611], ["N", 0.4958, 0.3497, 0.919], ["N", 0.1322, 0.2824, 0.7325], ["O", 0.094, 0.6762, 0.6694], ["O", 0.081, 0.599, 0.8484], ["N", 0.6242, 0.3187, 0.9614], ["O", 0.8559, 0.6559, 0.6229], ["O", 0.1665, 0.0323, 0.9699], ["N", 0.9378, 0.98, 0.7435], ["B", 0.8885, 0.4072, 0.7935], ["Al", 0.7389, 0.3439, 0.696], ["B", 0.5451, 0.529, 0.6508], ["O", 0.427, 0.6905, 0.8708], ["O", 0.0938, 0.3066, 0.9633], ["O", 0.946, 0.3096, 0.7863], ["O", 0.3455, 0.043, 0.8299], ["O", 0.239, 0.1138, 0.7538], ["N", 0.6139, 0.8952, 0.6619], ["Al", 0.6803, 0.2034, 0.9479], ["O", 0.7641, 0.899, 0.9139], ["O", 0.8512, 0.9256, 0.8654], ["Al", 0.3326, 0.7121, 0.7265], ["O", 0.8407, 0.479, 0.6727], ["O", 0.1334, 0.8165, 0.6225], ["Al", 0.8018, 0.7396, 0.8627], ["O", 0.8712, 0.7071, 0.8331], ["O", 0.9262, 0.8419, 0.6673], ["Al", 0.0734, 0.8795, 0.948], ["O", 0.3943, 0.1391, 0.6718], ["O", 0.5255, 0.4808, 0.7354], ["O", 0.1228, 0.2185, 0.7936], ["O", 0.3577, 0.4054, 0.8042], ["Al", 0.4963, 0.8132, 0.9543], ["O", 0.3357, 0.1383, 0.887], ["N", 0.2694, 0.9956, 0.7121], ["O", 0.06, 0.3783, 0.8361], ["N", 0.1238, 0.831, 0.8642], ["O", 0.1571, 0.6675, 0.7177], ["Al", 0.0922, 0.1358, 0.7569], ["O", 0.8882, 0.4348, 0.8214]]}, "definitions": "The barrier for holes is the channel's valence edge less the insulator's, and that for electrons is the insulator's conduction edge less the channel's. By our own rule, the glass's valence edge passes over one filled level for every 20 anions, which in oxides usually puts it 0.2 to 0.7 eV under the highest, and with nitrogen can put it further. Its conduction edge passes over up to as many empty levels that are spread over fewer than ten atoms.", "run_times": ["r²SCAN and HSE06 on the channel's crystal (4 atoms): 11 s on 16 vCPUs (Intel Xeon).", "melt, quench and vibrations of the glass with PET-MAD, 6 runs (132 atoms): 3,272 to 4,086 s each on 4 vCPUs (AMD EPYC).", "r²SCAN relaxation of the glass in the DFT code, 6 runs (132 atoms): 160 to 416 s each on 16 vCPUs (AMD EPYC, Intel Xeon).", "levels of the glass in the DFT code, once with HSE06 and twice with dielectric-dependent PBE0, 6 runs (132 atoms): 178 to 920 s each on 16 vCPUs (AMD EPYC, Intel Xeon).", "melt and quench of the insulator on the channel with PET-MAD, 10 runs (318 atoms): 920 to 4,682 s each on 16 vCPUs (AMD EPYC, Intel Xeon).", "r²SCAN relaxation of the stack in the DFT code, 10 runs (408 atoms): 345 to 1,339 s each on 16 vCPUs (AMD EPYC, Intel Xeon)."]}